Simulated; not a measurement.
{"formula": "ScRh3Si7", "space_group": "R-3c", "property": "surface energy and work function", "of": {"face": "(1 0 -1 1)", "termination": "half a plane of RhSi, with Si at 0.47 Å, Si at 0.63 Å, RhSi at 1.12 Å and Sc at 1.55 Å beneath it as cut"}, "method": {"name": "r²SCAN on a slab", "program": "dft", "known_error": "In our r²SCAN tests, work functions were 0.2 eV too low on average and up to 0.7 (37 faces of 16 crystals), and five elements' mean surface energies within 21% of measurement; compounds' are untested."}, "notes": ["The surface stress is rough: in our test on one face of a metal, it went from 0.8 to 1.9 N/m with the mesh and the thickness.", "The cut leaves half of one plane on each side, and a face that ends in a whole plane can have very different values.", "The cut breaks 15.4 Rh–Si (2.42 to 2.48 Å), 11.6 Sc–Si (3.06 to 3.16 Å), 7.7 Si–Si (2.56 Å) and 5.8 Sc–Rh (3.03 Å) bonds per nm², for the two new faces together.", "The slab is bare and stoichiometric. A learned potential (PET-OMat) chose its cut and starting positions, from which r²SCAN relaxed it. A reconstruction may have been missed, and no other thickness was tried."], "structure": {"cell": {"a": 7.528, "c": 19.627}, "sites": [["Sc", "6b", 0, 0, 0], ["Rh", "18e", 0.3227, 0, 0.25], ["Si", "6a", 0, 0, 0.25], ["Si", "36f", 0.0115, 0.2016, 0.1366]], "relaxed_in": "r²SCAN", "starting_structure": "a measured one from the Crystallography Open Database", "slab": {"atoms": 88, "thickness_A": 12.4, "surface_cell": {"a": 7.53, "b": 13.79, "gamma": 90.0}}}, "values": {"surface_energy_J_per_m2": 1.69, "work_function_eV": 4.54, "tensile_surface_stress_averaged_over_directions_N_per_m": 0.9, "outer_atoms_move_out_from_slab_middle_A": {"Si": -0.04, "Rh": -0.39}}, "ground_state": {"method": "r²SCAN", "program": "dft", "energy_above_hull_meV_per_atom": 2, "magnetic_order": "none"}, "notes_on_the_results": {"notes": ["Relaxing forms new Rh–Si bonds of 2.50 Å in place of severed ones.", "Another cut of this face gives 1.61 J/m², as the mean of its two sides.", "Another cut of this face gives 1.64 J/m², as the mean of its two sides."]}, "run_times": {"this_property": ["The learned potential PET-OMat, first guess at the structure, which DFT may not use (22 atoms): 9 s on 4 vCPUs (AMD EPYC).", "The learned potential PET-OMat, screening and relaxations of candidate slabs, 3 runs (at most 112 atoms): from 91 s (1 face) to 8.0 min (14 faces) on 16 vCPUs, summing to 11 min.", "r²SCAN relaxation in a fixed cell, 7 runs (cell with vacuum): from 34 s (44 atoms, 25 k-points, 5 steps) to 4.0 min (88 atoms, 15 k-points, 7 steps) on 16 vCPUs (AMD EPYC), summing to 15 min.", "r²SCAN single point, 12 runs: from 38 s (44 atoms, 64 k-points, cell with vacuum) to 5.2 min (88 atoms, 35 k-points, cell with vacuum) on 16 vCPUs (AMD EPYC), summing to 28 min.", "Together these used 14 vCPU-hours.", "These runs were for 7 cuts of its faces together."]}}